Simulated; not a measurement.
{"formula": "TlEuMo2O8", "space_group": "P4/nnc", "property": "lattice thermal conductivity", "of": {"temperature_K": 600}, "method": {"name": "the phonons' Boltzmann equation with three-phonon, four-phonon and isotope scattering but none by spins, and wave-like tunnelling between branches, on forces from r²SCAN", "program": "The DFT code, phono3py 4.13 and FourPhonon 1.3, with our own scripts for the force constants", "known_error": "In our tests near 300 K, some in PBEsol, crystals that were too anharmonic for this method or had imaginary modes came out at 0.3 to 4 times the measured value."}, "notes": ["The crystal is taken as perfectly ordered, and any mixing of its elements on one kind of site, as in a solid solution, would usually lower the conductivity, and greatly if their masses differ widely.", "The forces are those of the ferromagnetic state that was calculated, at 0 K. Heat that the spins carry is left out, and so is their scattering of phonons. That scattering would lower the lattice's part, above all where the spins are disordered. In our test at 300 K, MnF₂, MnO and MnTe, and NiO and Fe₂O₃ with a U, came out at 0.7 to 1.4 times their measured conductivities, but Cr₂O₃ at 3.4 times.", "Wavevectors q are in the reciprocal axes of the conventional cell.", "The vibrations are calculated without spin–orbit coupling, which can shift them with such heavy atoms.", "The remaining notes are on the crystal's structure and ground state.", "r²SCAN puts Eu's filled 4f levels too high, which narrows the gap of a compound of divalent Eu or closes it, and its volume can be 5% too small. It also binds trivalent Eu too weakly, by about 0.6 eV for each Eu atom beyond its usual error, in our test against measurement.", "Beside the open 4f shell of trivalent Ce, Eu or Yb, the gap in r²SCAN usually opens at the 4f levels, and was 4 to 8 times too narrow in our tests on five oxides.", "r²SCAN can choose the wrong magnetic order, or give one to a crystal that really has none."], "caution": "Some of these results are doubtful; see the notes after them.", "structure": {"origin_choice": 2, "cell": {"a": 6.261, "c": 9.482}, "sites": [["Tl", "2a", 0.25, 0.25, 0.25], ["Eu", "2b", 0.25, 0.25, 0.75], ["Mo", "4d", 0.25, 0.75, 0], ["O", "16k", 0.0537, 0.637, 0.1116]], "relaxed_in": "r²SCAN", "starting_structure": "a calculated one from the Materials Project"}, "values": {"conductivity_W_per_m_K": null}, "ground_state": {"method": "r²SCAN", "program": "dft", "energy_above_hull_meV_per_atom": 0, "magnetic_order": "ferromagnetic", "kind_of_order_is_decided_in_this_method": false}, "notes_on_the_results": {"notes": ["The conductivity isn't settled, since at 600 K the calculated widths of its phonons are on average 10.1% of their frequencies, and we trust this perturbation theory only up to 8%. Without four-phonon scattering, whose calculated rates are unsure once they are so high, the mean width would be 5.6%. The fitted force constants give no imaginary phonon.", "The solution itself came to 0.77 W/(m K), as a mean over directions. That and the figures below may be far off, and count as no values. In our tests, crystals that were too anharmonic mostly came out at 0.4 to 0.9 times their measured conductivities, but CuI at 4 times. The force constants were fitted to the forces in 58 randomly displaced supercells, with Born charges found by perturbation theory with PBEsol+U, on the crystal as relaxed in that, with a U of 8.8 eV on Eu and 4.38 eV on Mo.", "By direction, the solution came to 0.75 W/(m K) in the plane of a and b, and 0.80 along c.", "The heat capacity is 2.46 MJ/(m³ K). In displacements as large as classical thermal motion's, the cubic forces are 21% of the harmonic ones. The strongest bonds set that figure, which says little of a loosely held atom. Over all the modes, most of which carry little heat, the phonons' widths are on average 10.1% of their frequencies, and would be 5.6% without four-phonon scattering. Four-phonon collisions make 27% of the scattering of those that carry the heat.", "Half of the heat is carried by phonons below 93 cm⁻¹, and nine tenths below 350, in a spectrum that reaches 916 and whose widest gap runs from 397 to 775. Half is carried by free paths of over 0.93 nm, in modes that hold 4.9% of the heat capacity. Half is carried by phonons that are faster than 1.4 km/s, and half by those that live longer than 0.65 ps. These medians follow whichever modes still carry the heat, so more scattering can raise them.", "By frequency, in steps of 100 cm⁻¹ from zero, the shares of the heat are 55, 24, 4, 12, 0, 0, 0 and 1%, with 4% above 800. By branch, counted from the lowest at each wavevector, the first 6 carry 13, 9, 2, 1, 1 and 0%, and the other 66 together 74%.", "These are the 8 modes with the largest shares of the heat on this mesh of 245 wavevectors, each with its number of equivalent wavevectors, its frequency, speed and lifetime, and their joint share: branch 1 at q = (1/7, 0, 0), ×4, 16 cm⁻¹, 1.8 km/s, 20 ps, 6.8%; branch 2 at q = (1/7, 0, 0), ×4, 18 cm⁻¹, 2.3 km/s, 7.2 ps, 3.9%; branch 1 at q = (1/7, 0, 1/5), ×8, 19 cm⁻¹, 1.5 km/s, 5.0 ps, 2.0%; branch 2 at q = (1/7, 0, 1/5), ×8, 22 cm⁻¹, 1.6 km/s, 3.3 ps, 1.5%; branch 3 at q = (1/7, 0, 0), ×4, 25 cm⁻¹, 2.8 km/s, 1.8 ps, 1.5%; branch 1 at q = (0, 0, 1/5), ×2, 17 cm⁻¹, 2.2 km/s, 5.9 ps, 1.3%; branch 2 at q = (0, 0, 1/5), ×2, 17 cm⁻¹, 2.2 km/s, 5.9 ps, 1.3%; branch 2 at q = (1/7, 1/7, 0), ×4, 25 cm⁻¹, 1.9 km/s, 3.7 ps, 1.2%. The modes nearest Γ also stand for the longer waves that the mesh misses, so their shares, and those of the lowest frequencies, depend on the mesh. The four-phonon rates are sampled at random, so the lifetime and share of a mode that is scattered mostly that way can be far off.", "It would be 23% higher without four-phonon scattering, the same with one isotope of each element, and the same by relaxation times. Tunnelling between modes gives 57% of it, or 0.44 W/(m K), which is left out of the shares of the heat above. Our own correction for the longest sound waves, which phono3py's mesh samples poorly, gives 4% of the conductivity. In grains of 100 nm, whose walls scatter every phonon, it is 0.75 W/(m K), or 97% as much. That includes 0.44 W/(m K) of tunnelling, which was calculated again with the walls' scattering added to the modes' widths. Of the heat in those grains, tunnelling aside, half is carried below 95 cm⁻¹ and nine tenths below 353, and the lowest three branches carry 21%. With tunnelling, the conductivity within such a grain is 0.74 W/(m K) along a, 0.74 along b and 0.79 along c. Tunnelling isn't calculated again for the mean values without four-phonon scattering and with one isotope of each element, but is held at 0.44 W/(m K).", "By the fitted force constants, the lowest optical mode at Γ is 32 cm⁻¹, moving the atoms mostly perpendicular to c, with 99% of its kinetic energy on Tl; and the lowest mode of the waves that double the cell, at M, is 25 cm⁻¹, with 75% of its kinetic energy on Tl and 13% on Mo. Under 40 cm⁻¹ the fit can be off by tens of cm⁻¹, and can hide a weak instability. A mode can be low because its atoms are heavy, so these shares needn't show which atom is held most loosely.", "At 600 K its phonons are strongly damped. Heat then also shifts their frequencies, which is left out, and can change the value by a third or more.", "A separate calculation of its harmonic spectrum, by frozen waves, found no imaginary mode at its own wavevectors.", "The remaining notes are on the crystal's structure and ground state.", "Its Eu has a moment of about 6 μB, which marks it as trivalent, or nearly so. The real trivalent ion has no moment in its ground state, since its orbital moment, which is left out here, cancels its spin. r²SCAN also puts its one empty majority-spin 4f level at or just above the Fermi level, which closes any real gap or makes it far too narrow.", "The magnetic order is undecided, since the lowest states are too close to rank with confidence.", "The gap depends on the order: in r²SCAN and on the same k-points, another state, with opposed spins and no net moment, has a gap that is 0.16 eV wider."]}, "run_times": {"this_property": ["Drawing of randomly displaced supercells: 2 s on 4 vCPUs (AMD EPYC).", "r²SCAN single point, 62 runs (spin-polarised): from 74 s (72 atoms, 18 k-points) to 11 min (120 atoms, 48 k-points) on 16 vCPUs, summing to 3.2 h.", "PBEsol+U single point, 4 runs (24 atoms, spin-polarised): from 10 s (18 k-points, light settings) to 24 s (36 k-points) on 4 vCPUs (AMD EPYC), summing to 66 s.", "PBEsol+U search for the lowest filling of the orbitals, 2 runs (24 atoms, 8 k-points, spin-polarised, light settings): 9 to 66 s each on 4 vCPUs (AMD EPYC).", "PBEsol+U relaxation, 2 runs (24 atoms, spin-polarised): 17 s (36 k-points, 7 steps) and 19 s (100 k-points, 2 steps) on 16 vCPUs (AMD EPYC).", "PBEsol+U single point with band energies (24 atoms, 100 k-points, bands at 43 k-points, spin-polarised): 27 s on 16 vCPUs (AMD EPYC).", "PBEsol+U single point with band energies (24 atoms, 100 k-points, bands at 6 k-points, spin-polarised): 35 s on 4 vCPUs (AMD EPYC).", "PBEsol+U DFPT permittivity and Born charges with their ground state (24 atoms, 36 k-points, 144-point k-mesh for the field's response in a reduced basis, spin-polarised): 3.5 min on 16 vCPUs (AMD EPYC).", "phono3py and FourPhonon, phonon Boltzmann transport with three-phonon scattering and randomly sampled four-phonon processes, after a fit of force constants to given forces (24 atoms, 245 three-phonon q-points): 2.5 min on 16 vCPUs (AMD EPYC).", "Together these used 53 vCPU-hours."]}}